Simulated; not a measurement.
{"material": "amorphous SiO₂/largely crystalline HfO₂ with an oxide layer of 75% Zr and 25% Ga", "family": "dipole layers between amorphous silica and largely crystalline hafnia", "design": {"dopant": "Ga", "codopant": "Zr", "share": 75}, "added_cations_1e14_per_cm2": {"Ga": 1.81, "Zr": 5.44}, "method": "Learned potentials made this structure. NEP89 quenched the two films, and PET-MAD relaxed them, and then, with every mass set to 25 u, melted the middle of the stack at 5000 K, held it at 3200 K for 4.5 ps, cooled it to 1400 K in 9 ps and then to 100 K, and relaxed it. r²SCAN at 500 eV (PAW, Γ point, dipole correction) then relaxed it for up to 12 steps, towards 0.12 eV/Å. Atoms tagged 0 stayed where the potentials put them, and those tagged 2 moved as one body. The undoped stacks' and crystalline oxides' values were calculated beforehand in the DFT code, with the same PAW files. A threshold shift is the vacuum step of a blank, which is the same stack with a layer of HfO₂, less this stack's.", "check_against_measurements": "This method missed its check: for six elements, differences between mean shifts were 0.32 V off, where 0.25 was allowed and predicting no change gives 0.44. That supports a large change's direction, and not its size. The other quantities are unchecked. No measured shift was compared for Ga. No measured shift was compared for Zr.", "limits": "There is no silicon channel, gate metal or fixed charge, and the layer was put at the interface by hand. The potentials have no explicit long-range electrostatics. PET-MAD's energies favour large dipoles more than r²SCAN's do, so it probably exaggerates differences between layers. The slab's free faces can set its gap. The melt's height is fixed by an assumed volume for each oxide, which the added thickness mostly repeats.", "note": "This is one small glass. Its step scatters from glass to glass by 0.6 to 1.2 V, depending on the layer, so only the mean of many is a prediction. A state's shares are as the DFT code divides it among the atoms, and another division would give other shares.", "zero_of_the_shifts": "The blank only adds HfO₂ to HfO₂, which should shift nothing, yet its vacuum step lies 0.26 ± 0.05 V from that of the stack with no layer, for an unknown cause. So the zero of these shifts is unsure by about that much, and those from the blank were mostly more negative than the measured ones. This layer's mean shift is negative from the blank and positive from the stack with no layer, so the calculation doesn't show which way it moves a threshold.", "threshold_shift_of_all_cells_V": {"mean": -0.152, "standard_error": 0.068, "cells": 128, "mean_from_the_stack_with_no_layer": 0.113}, "r2SCAN": {"vacuum_step_hafnia_less_silica_eV": -1.467, "slab_gap_eV": 4.001, "highest_filled_state_shares": {"O": 0.94, "Si": 0.0, "Hf": 0.02, "Zr": 0.01, "Ga": 0.02}, "lowest_empty_state_shares": {"O": 0.38, "Si": 0.0, "Hf": 0.33, "Zr": 0.29, "Ga": 0.0}, "threshold_shift_V": -0.193, "largest_force_left_eV_per_angstrom": 0.05, "dopants": {"Ga": {"effective_coordination_number": 3.75, "oxygen_bond_angstrom": 1.845, "share_of_its_oxygens_on_Si": 0.25, "share_of_its_oxygens_on_Hf": 0.5}, "Zr": {"effective_coordination_number": 5.35, "oxygen_bond_angstrom": 2.08, "share_of_its_oxygens_on_Si": 0.09, "share_of_its_oxygens_on_Hf": 0.7}}, "Si_O_Si_bridges": 46, "oxygens_on_one_Si": 4, "O_O_bonds": 0}, "structure_from_the_learned_potentials": {"cell_angstrom": [10.5, 10.5, 29.0], "elements": "O O O O O O Si O O O O Si O Si O O O O O O Si Si O O O Si O O Si Si O O Si O O O Si Si O O O Si O Si O Si O O O O O Si Si Si O O Si Si O Si O Si O Si O O O Si O O O Si O Hf Hf O O Hf O Hf Hf O O Hf O O Hf O O O O O Hf Hf Hf O O O O O O Hf O Hf O O O Hf O Hf O Hf Hf Hf O O Hf O O O O O O Hf O O O O O O O O Hf O O O Hf Hf O O Hf Hf O O O O Zr Zr O O Ga O O O Zr O Zr O O O Zr Ga O O Zr O O", "tags": "01110010100100101010101110010100001011001011010001100111001001001101110112221122112222222111111122212222122211122111112121111222112112212122211111111111111111111111111", "positions_angstrom": [[5.513, 0.102, 5.501], [9.817, 0.62, 9.877], [1.399, 7.775, 10.828], [2.928, 5.266, 12.975], [1.048, 9.253, 6.264], [4.401, 6.578, 8.389], [4.315, 3.575, 9.625], [0.268, 1.223, 5.46], [8.091, 0.733, 11.823], [9.171, 1.807, 7.446], [7.974, 6.078, 5.332], [4.559, 2.028, 12.163], [6.774, 4.021, 6.31], [9.333, 6.546, 8.073], [6.316, 7.17, 10.385], [2.059, 8.61, 8.578], [9.677, 9.366, 12.281], [5.366, 3.629, 8.392], [9.594, 6.717, 9.65], [2.837, 3.448, 8.951], [5.125, 7.687, 9.366], [8.251, 4.642, 6.11], [4.343, 4.831, 10.677], [8.001, 6.77, 12.82], [4.854, 3.483, 12.853], [6.03, 10.327, 8.515], [4.247, 4.987, 6.347], [6.352, 0.02, 10.072], [10.263, 1.562, 8.598], [2.402, 8.843, 10.127], [8.074, 7.434, 7.519], [4.642, 2.486, 6.093], [9.298, 1.867, 5.826], [9.106, 3.44, 5.388], [0.368, 1.019, 12.268], [2.879, 0.58, 6.0], [6.67, 10.45, 11.667], [9.569, 6.456, 13.307], [4.71, 0.629, 7.974], [7.489, 8.835, 5.405], [1.739, 2.714, 11.073], [4.408, 0.924, 6.384], [3.739, 4.982, 17.96], [1.863, 1.191, 11.649], [7.22, 0.104, 7.461], [4.387, 4.993, 12.319], [5.75, 8.758, 8.278], [9.016, 5.047, 7.5], [2.831, 7.26, 6.444], [1.267, 5.222, 10.026], [2.148, 10.363, 10.695], [1.318, 0.357, 6.38], [1.547, 7.996, 7.171], [1.474, 3.646, 9.782], [3.143, 1.348, 12.624], [10.347, 6.097, 11.969], [7.268, 7.373, 6.085], [4.265, 6.544, 6.767], [5.662, 0.902, 12.495], [5.257, 3.793, 6.779], [1.049, 0.831, 7.917], [6.604, 7.257, 12.022], [5.643, 7.14, 6.125], [7.098, 10.354, 5.85], [4.589, 2.265, 10.549], [3.973, 8.414, 10.298], [0.276, 7.023, 7.453], [9.62, 0.264, 11.48], [5.432, 6.246, 12.604], [0.165, 3.053, 9.071], [8.124, 0.929, 5.188], [0.436, 6.502, 10.561], [9.29, 2.038, 19.774], [0.382, 1.888, 23.382], [0.383, 7.143, 23.38], [5.635, 3.041, 23.803], [0.857, 10.498, 15.245], [7.382, 6.208, 19.69], [9.136, 8.293, 23.804], [9.133, 9.728, 22.276], [0.442, 0.828, 19.659], [5.277, 6.191, 15.488], [2.128, 8.291, 23.806], [7.382, 7.144, 23.385], [7.382, 0.639, 21.795], [3.882, 0.639, 21.793], [2.133, 4.477, 22.283], [5.633, 8.292, 23.812], [9.133, 5.85, 23.753], [5.562, 4.739, 20.03], [7.43, 4.91, 18.094], [0.126, 7.453, 17.949], [9.829, 9.759, 14.356], [2.097, 8.771, 18.282], [7.386, 0.934, 19.699], [9.145, 7.331, 19.939], [7.386, 3.365, 21.988], [3.883, 5.89, 21.798], [0.386, 5.882, 21.8], [6.138, 3.559, 16.355], [0.384, 3.356, 21.991], [3.882, 7.141, 23.384], [5.63, 0.601, 23.75], [2.132, 9.726, 22.275], [5.609, 1.998, 19.893], [0.382, 8.606, 21.982], [2.135, 5.849, 23.754], [5.634, 4.482, 22.279], [9.174, 1.218, 14.571], [3.861, 0.9, 19.677], [1.979, 5.403, 15.725], [5.632, 9.729, 22.28], [9.136, 4.479, 22.282], [5.589, 8.757, 18.46], [7.34, 10.155, 18.112], [9.124, 4.772, 20.102], [0.304, 6.163, 19.672], [5.655, 10.03, 20.131], [2.131, 3.038, 23.811], [5.633, 8.758, 16.473], [3.883, 3.364, 21.994], [0.636, 2.197, 17.8], [2.164, 4.752, 20.125], [3.887, 6.147, 19.72], [5.591, 7.26, 19.972], [9.132, 0.598, 23.748], [3.884, 8.612, 21.995], [0.382, 0.632, 21.796], [3.773, 10.005, 18.237], [9.097, 10.009, 20.077], [7.382, 5.891, 21.8], [7.404, 2.358, 18.249], [0.278, 1.852, 15.717], [9.133, 3.04, 23.808], [5.631, 5.85, 23.753], [9.14, 3.083, 16.359], [7.383, 1.895, 23.378], [9.054, 8.784, 18.387], [7.382, 8.613, 21.994], [2.131, 0.596, 23.747], [3.882, 1.891, 23.379], [9.13, 3.513, 18.371], [2.094, 10.006, 20.146], [7.357, 7.632, 18.233], [2.093, 2.058, 19.927], [0.386, 9.963, 18.166], [0.248, 6.59, 16.036], [5.652, 3.426, 18.354], [8.764, 9.267, 16.052], [10.197, 7.677, 14.246], [6.99, 9.862, 16.142], [3.948, 7.491, 18.122], [0.391, 4.809, 18.115], [6.509, 0.846, 15.305], [7.054, 5.374, 15.86], [2.076, 7.896, 16.384], [7.554, 2.474, 15.165], [1.431, 2.906, 14.634], [8.819, 6.29, 16.16], [10.312, 5.261, 14.231], [3.599, 6.469, 16.38], [1.616, 4.588, 14.05], [6.585, 8.908, 12.257], [2.056, 7.282, 19.711], [2.153, 3.505, 18.486], [3.842, 2.392, 18.126], [7.518, 4.274, 14.306]]}, "structure_after_r2SCAN": {"cell_angstrom": [10.5, 10.5, 29.0], "elements": "O O O O O O Si O O O O Si O Si O O O O O O Si Si O O O Si O O Si Si O O Si O O O Si Si O O O Si O Si O Si O O O O O Si Si Si O O Si Si O Si O Si O Si O O O Si O O O Si O Hf Hf O O Hf O Hf Hf O O Hf O O Hf O O O O O Hf Hf Hf O O O O O O Hf O Hf O O O Hf O Hf O Hf Hf Hf O O Hf O O O O O O Hf O O O O O O O O Hf O O O Hf Hf O O Hf Hf O O O O Zr Zr O O Ga O O O Zr O Zr O O O Zr Ga O O Zr O O", "tags": "01110010100100101010101110010100001011001011010001100111001001001101110112221122112222222111111122212222122211122111112121111222112112212122211111111111111111111111111", "positions_angstrom": [[5.513, 0.102, 5.501], [9.798, 0.586, 9.841], [1.394, 7.768, 10.833], [2.774, 5.197, 12.965], [1.048, 9.253, 6.264], [4.401, 6.578, 8.389], [4.31, 3.567, 9.621], [0.268, 1.223, 5.46], [8.071, 0.695, 11.752], [9.171, 1.807, 7.446], [7.974, 6.078, 5.332], [4.517, 2.013, 12.137], [6.774, 4.021, 6.31], [9.333, 6.546, 8.073], [6.268, 7.147, 10.362], [2.059, 8.61, 8.578], [9.623, 9.316, 12.238], [5.366, 3.629, 8.392], [9.59, 6.718, 9.647], [2.837, 3.448, 8.951], [5.099, 7.698, 9.351], [8.251, 4.642, 6.11], [4.288, 4.813, 10.679], [7.858, 6.652, 12.719], [4.721, 3.465, 12.848], [6.03, 10.327, 8.515], [4.247, 4.987, 6.347], [6.293, 0.008, 10.078], [10.263, 1.562, 8.598], [2.389, 8.838, 10.126], [8.074, 7.434, 7.519], [4.642, 2.486, 6.093], [9.298, 1.867, 5.826], [9.106, 3.44, 5.388], [0.336, 1.002, 12.205], [2.879, 0.58, 6.0], [6.643, 10.438, 11.654], [9.395, 6.314, 13.247], [4.71, 0.629, 7.974], [7.489, 8.835, 5.405], [1.758, 2.722, 11.1], [4.408, 0.924, 6.384], [3.36, 4.839, 17.769], [1.841, 1.171, 11.63], [7.22, 0.104, 7.461], [4.255, 4.974, 12.32], [5.75, 8.758, 8.278], [9.016, 5.047, 7.5], [2.831, 7.26, 6.444], [1.256, 5.217, 10.046], [2.124, 10.36, 10.657], [1.318, 0.357, 6.38], [1.547, 7.996, 7.171], [1.481, 3.644, 9.797], [3.138, 1.269, 12.593], [10.311, 6.11, 11.969], [7.268, 7.373, 6.085], [4.265, 6.544, 6.767], [5.71, 0.975, 12.492], [5.257, 3.793, 6.779], [1.049, 0.831, 7.917], [6.48, 7.227, 11.992], [5.643, 7.14, 6.125], [7.098, 10.354, 5.85], [4.583, 2.248, 10.529], [3.962, 8.424, 10.296], [0.276, 7.023, 7.453], [9.602, 0.224, 11.446], [5.269, 6.267, 12.579], [0.17, 3.038, 9.1], [8.124, 0.929, 5.188], [0.424, 6.502, 10.57], [8.818, 1.889, 19.563], [-0.124, 1.743, 23.167], [-0.123, 6.998, 23.165], [5.129, 2.896, 23.588], [0.476, 10.358, 15.224], [6.882, 6.044, 19.477], [8.63, 8.147, 23.59], [8.627, 9.583, 22.061], [-0.04, 0.695, 19.451], [4.914, 5.938, 15.314], [1.621, 8.145, 23.591], [6.876, 6.999, 23.17], [6.876, 0.494, 21.58], [3.376, 0.493, 21.578], [1.626, 4.332, 22.068], [5.127, 8.147, 23.597], [8.627, 5.705, 23.538], [5.097, 4.584, 19.831], [6.949, 4.744, 17.882], [-0.348, 7.343, 17.798], [9.511, 9.529, 14.326], [1.589, 8.61, 18.086], [6.889, 0.779, 19.491], [8.638, 7.172, 19.745], [6.88, 3.22, 21.773], [3.376, 5.745, 21.583], [-0.12, 5.736, 21.585], [5.772, 3.317, 16.116], [-0.122, 3.21, 21.776], [3.376, 6.996, 23.169], [5.124, 0.456, 23.535], [1.625, 9.581, 22.06], [5.103, 1.856, 19.651], [-0.124, 8.46, 21.767], [1.629, 5.703, 23.539], [5.128, 4.336, 22.064], [8.803, 0.992, 14.393], [3.363, 0.76, 19.451], [1.708, 5.145, 15.648], [5.126, 9.584, 22.066], [8.63, 4.334, 22.067], [5.09, 8.601, 18.285], [6.805, 9.996, 17.908], [8.658, 4.611, 19.87], [-0.195, 6.029, 19.473], [5.145, 9.89, 19.929], [1.624, 2.892, 23.596], [5.093, 8.538, 16.276], [3.377, 3.219, 21.779], [0.161, 2.097, 17.593], [1.668, 4.595, 19.889], [3.408, 5.99, 19.519], [5.104, 7.116, 19.789], [8.625, 0.453, 23.534], [3.377, 8.467, 21.78], [-0.124, 0.486, 21.582], [3.27, 9.856, 18.029], [8.578, 9.861, 19.868], [6.875, 5.746, 21.586], [6.938, 2.214, 18.084], [-0.136, 1.73, 15.521], [8.627, 2.895, 23.593], [5.125, 5.705, 23.538], [8.66, 2.877, 16.139], [6.877, 1.75, 23.163], [8.55, 8.63, 18.183], [6.876, 8.467, 21.779], [1.625, 0.451, 23.532], [3.375, 1.746, 23.164], [8.635, 3.343, 18.151], [1.597, 9.862, 19.936], [6.856, 7.471, 18.035], [1.611, 1.926, 19.693], [-0.118, 9.833, 17.975], [-0.107, 6.237, 16.026], [5.175, 3.275, 18.107], [8.272, 9.075, 15.917], [9.918, 7.495, 14.261], [6.478, 9.627, 15.946], [3.456, 7.35, 17.96], [-0.073, 4.737, 17.824], [6.065, 0.644, 15.156], [6.696, 5.131, 15.638], [1.596, 7.66, 16.231], [7.136, 2.236, 14.858], [1.103, 2.73, 14.468], [8.446, 6.042, 16.003], [10.067, 5.055, 14.115], [3.258, 6.372, 16.18], [1.407, 4.418, 13.934], [6.514, 8.893, 12.259], [1.564, 7.128, 19.526], [1.708, 3.374, 18.237], [3.356, 2.239, 17.883], [7.177, 4.078, 14.066]]}, "run_times": ["melt and quench of 2 cells with the learned potential PET-MAD, 64 runs (167 atoms): 3,161 to 8,061 s each on 4 vCPUs (AMD EPYC).", "r²SCAN relaxation, 128 runs (167 atoms): 102 to 1,540 s each on 16 vCPUs (AMD EPYC, Intel Xeon).", "HSE06 single point, 4 runs (167 atoms): 429 to 644 s each on 16 vCPUs (AMD EPYC)."]}